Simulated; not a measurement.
{"formula": "Cs5Sb2Br12", "space_group": "C2/m", "property": "relaxed structure and formation energy", "method": {"name": "r²SCAN+rVV10", "program": "dft"}, "notes": ["A learned potential took the relaxation's first steps, and DFT finished it. No distortion of lower symmetry was looked for, except any that an order of spins or orbitals brings, so the crystal may be unstable against one.", "The values with spin–orbit coupling rest on a further run, with no atom moved and the spins started along c. All the others leave it out.", "The hull is built from a list of measured and predicted phases of these elements, in the same method. Most of those were relaxed by a learned potential and then loosely by DFT, which in a few left the potential's cell as it was.", "The states at the Fermi level are averaged over about 0.1 eV.", "A label such as Cs1 counts that element's sites, in the structure's order.", "The formation energy is relative to bcc Cs, rhombohedral Sb and solid Br₂.", "Our list of phases has no other structure of this formula, so none was compared.", "Without a U, r²SCAN+rVV10 can turn an insulating oxide or halide with moments into a metal.", "r²SCAN+rVV10 can give a metal moments that are too large, or that the real one lacks, and can choose the wrong order."], "caution": "Some of these results are doubtful; see the notes after them.", "structure": {"cell": {"a": 21.936, "b": 7.714, "c": 10.751, "beta": 91.77}, "sites": [["Cs", "2a", 0, 0, 0], ["Cs", "4i", 0.3263, 0, 0.9905], ["Cs", "4i", 0.3303, 0, 0.5178], ["Sb", "4i", 0.1602, 0, 0.2486], ["Br", "4i", 0.1613, 0, 0.9861], ["Br", "4i", 0.1594, 0, 0.4989], ["Br", "8j", 0.0747, 0.2631, 0.236], ["Br", "8j", 0.248, 0.2561, 0.7476]], "relaxed_in": "r²SCAN+rVV10", "before_relaxation": {"source": "a calculated one from the Alexandria database", "space_group": "C2/m", "cell": {"a": 22.653, "b": 7.958, "c": 11.195, "beta": 93.25}, "sites": [["Cs", "2a", 0, 0, 0], ["Cs", "4i", 0.3229, 0, 0.9877], ["Cs", "4i", 0.3272, 0, 0.5275], ["Sb", "4i", 0.1619, 0, 0.2432], ["Br", "4i", 0.1604, 0, 0.989], ["Br", "4i", 0.1609, 0, 0.4863], ["Br", "8j", 0.0787, 0.2593, 0.2271], ["Br", "8j", 0.2478, 0.262, 0.7487]]}}, "values": {"formation_energy_eV_per_atom": -1.373, "energy_above_hull_meV_per_atom": 78, "cohesive_energy_eV_per_atom": 2.81, "band_gap_eV": 0.0, "states_at_fermi_level_per_eV_per_atom": 0.34, "unenhanced_sommerfeld_coefficient_mJ_per_K2_per_mol_of_atoms": 0.81, "density_g_per_cm3": 3.41, "volume_Å3_per_atom": 47.85, "magnetic_order": "ferromagnetic", "kind_of_order_is_decided_in_this_method": false, "net_moment_μB_per_formula_unit": 0.93, "formation_energy_with_spin_orbit_eV_per_atom": -1.368, "band_gap_with_spin_orbit_eV": 0.0, "states_at_fermi_level_with_spin_orbit_per_eV_per_atom": 0.35, "dimensions_of_bonding": 3, "is_polar": false, "nearest_neighbours_Å": {"Sb–Br": 2.69, "Cs–Br": 3.55}, "neighbours": {"Cs1": "6 Br (2 at 3.55 and 4 at 3.60 Å)", "Cs2 and Cs3": "9 Br at 3.62 to 3.87 Å", "Sb": "6 Br (1 at 2.69, 4 at 2.76 and 1 at 2.82 Å) [SbBr₆ octahedron, angles 86 to 95°]", "Br1 and Br4": "1 Sb at 2.76 to 2.82 Å and 4 Cs at 3.55 to 3.87 Å", "Br2 and Br3": "1 Sb at 2.69 to 2.76 Å and 3 Cs at 3.60 to 3.87 Å"}, "lowest_mixture_of_other_formulas": [{"formula": "Cs3SbBr6", "space_group": "P4_2/m", "share_of_atoms": 0.526, "formation_energy_eV_per_atom": -1.563, "structure_is_by_analogy": true}, {"formula": "Cs2SbBr6", "space_group": "Fm-3m", "share_of_atoms": 0.474, "formation_energy_eV_per_atom": -1.326, "structure_is_from": "the Materials Project"}], "energy_above_that_mixture_meV_per_atom": 78}, "notes_on_the_results": {"notes": ["The magnetic order is undecided, since the lowest states are too close to rank with confidence.", "By the formula's charges, its Sb has a partly filled s shell, so in the real crystal those ions may split into two valences, and have no moments. In our tests the lowest forms of BaBiO₃, SrBiO₃ and BiO₂ had two Bi sites and no moments."], "on_the_method": {"known_error": "On compounds with a large volume per atom in our tests, it missed measured formation enthalpies by 0.06 eV per atom and volumes by 1.7% on average. Its competing phases and elements may have used any of our builds. Put on one zero, their energies agreed within 0.13 meV per atom in nine of ten, but about one magnetic run in fifty ended in another state."}}, "run_times": {"relaxation_and_ground_state": ["The learned potential PET-MAD, first guess at the structure, which DFT may not use (19 atoms): 15 s on 4 vCPUs (AMD EPYC).", "r²SCAN+rVV10 single point, 9 runs: from 8 s (19 atoms, 24 k-points, light settings) to 33 s (38 atoms, 12 k-points, spin-polarised, light settings) on 16 vCPUs (Intel Xeon), summing to 3.0 min.", "r²SCAN+rVV10 relaxation, 3 runs (19 atoms): from 43 s (120 k-points, spin-polarised, 2 steps) to 2.0 min (50 k-points, spin-polarised, 7 steps) on 16 vCPUs (Intel Xeon), summing to 3.5 min.", "r²SCAN+rVV10 single point with band energies, 2 runs (19 atoms, 120 k-points, spin-polarised): 76 s (bands at 91 k-points) and 88 s (bands at 32 k-points) on 16 vCPUs (Intel Xeon).", "r²SCAN+rVV10 single point with density of states (19 atoms, 30 k-points, 240-point k-mesh for the density of states, spin-polarised): 32 s on 16 vCPUs (AMD EPYC).", "r²SCAN+rVV10+SOC single point with density of states (19 atoms, 30 k-points, 240-point k-mesh for the density of states): 6.4 min on 16 vCPUs (Intel Xeon).", "Together these used 4.3 vCPU-hours."]}}